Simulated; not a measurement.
{"formula": "CuAsF5", "space_group": "C2/c", "property": "magnetic ground state among collinear orders", "method": {"name": "r²SCAN+U+rVV10 (U = 3 eV on Cu)", "program": "dft", "known_error": "It can choose the wrong order, or give one to a crystal that really has none, and on three antiferromagnets of divalent Cu in our tests, r²SCAN with a U made the strongest coupling 1.3 to 1.9 times the measured one. Its competing phases and elements may have used any of our builds. Put on one zero, their energies agreed within 0.13 meV per atom in nine of ten, but about one magnetic run in fifty ended in another state."}, "notes": ["The moments are spins alone, and a site's is that within a sphere whose radius is about 0.4 of its atom's shortest bond.", "A label such as F3 counts that element's sites, in the structure's order.", "In our tests on five chlorides and bromides, the gap in r²SCAN with a U was up to 1.5 eV too narrow. We have tested no fluoride, whose gap may be several eV too narrow."], "caution": "Some of these results are doubtful; see the notes after them.", "values": {"magnetic_order": "antiferromagnetic", "kind_of_order_is_decided_in_this_method": true, "net_moment_μB_per_formula_unit": 0.0, "site_moments_μB": {"Cu": [0.79, -0.79], "F3": [0.04, -0.04]}, "list_of_orders": [{"order": "spins opposed in all of the Cu–Cu pairs at 3.55 Å and all at 5.10 Å", "energy_meV_per_magnetic_atom": -18.4}, {"order": "the ground state's order (spins opposed in all of the Cu–Cu pairs at 3.55 Å and none at 5.10 Å)", "energy_meV_per_magnetic_atom": -18.4}, {"order": "spins opposed in all of the Cu–Cu pairs at 3.55 Å and half at 5.10 Å", "energy_meV_per_magnetic_atom": -18.2}, {"order": "spins opposed in half of the Cu–Cu pairs at 3.55 Å and all at 5.10 Å", "energy_meV_per_magnetic_atom": -9.1}, {"order": "parallel spins", "energy_meV_per_magnetic_atom": 0}]}, "structure": {"cell": {"a": 6.721, "b": 7.648, "c": 7.16, "beta": 100.68}, "sites": [["Cu", "4a", 0, 0, 0], ["As", "4e", 0, 0.4387, 0.25], ["F", "4e", 0, 0.9278, 0.25], ["F", "8f", 0.1186, 0.2769, 0.1364], ["F", "8f", 0.2232, 0.421, 0.475]], "relaxed_in": "r²SCAN+U+rVV10 (U = 3 eV on Cu)", "starting_structure": "a calculated one from the Alexandria database"}, "ground_state": {"method": "r²SCAN+U+rVV10", "program": "dft", "energy_above_hull_meV_per_atom": 61}, "notes_on_the_results": {"notes": ["By their coarse meshes of k-points, the list's energies can be several meV off.", "Spins are opposed in all of the Cu–Cu pairs at 3.58 Å and in none at 5.09 Å. The spins form alternating (001) layers, 3.5 Å apart. The pairs that F bridges at over 140° are Cu–F–Cu at 3.58 Å (146°), all opposed.", "This is the lowest state found from 15 collinear starts. The list's distances and energies, per Cu, are from rougher runs with fewer k-points, on the structure relaxed from parallel spins. With the two compared states relaxed and with the full k-points, this state lies 20 meV per Cu below parallel spins. The list leaves out further states, from −9.1 up.", "The electrons with a U may settle in several states, and this is the lowest that a search found in this cell."]}}